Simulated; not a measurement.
{"formula": "Ba8RhP3Cl4", "space_group": "R-3m", "property": "Bader charges", "method": {"name": "r²SCAN+rVV10, with Bader's analysis of the density", "program": "our DFT code", "known_error": "In our tests on over 100 crystals, our DFT code's and VASP's mean charges of an element differed by 0.01 e in the median, and by about 0.3 e at most, in perchlorates, where our DFT code's match a calculation with all the electrons."}, "notes": ["Sites are numbered by element in the order of the structure's list, and are given only where an element's atoms differ by 0.05 e or more.", "A Bader charge is not an oxidation state: in a salt it's usually smaller, and in an alloy it also counts how the atoms share the space.", "Our own script averages the atoms' charges, and gives any maximum of the density on a bond between two like atoms of a non-metal or metalloid to those atoms.", "The remaining notes are on the crystal's structure and ground state.", "In our tests on compounds of Rh, Ir, Pd, Pt or Au with oxygen or a halogen, the gap in r²SCAN+rVV10 was typically 30 to 50% narrower than HSE06's, which may itself be too wide."], "values": {"mean_charges_e": {"Ba": 1.34, "Rh": -1.59, "P": -1.86, "Cl": -0.88}, "charges_of_unlike_sites_e": {"Ba1": 1.38, "Ba2": 1.32}, "mean_basin_volumes_Å3": {"Ba": 29.6, "Rh": 39.2, "P": 41.8, "Cl": 36.4}}, "structure": {"cell": {"a": 9.178, "c": 22.48}, "sites": [["Ba", "6c", 0, 0, 0.2574], ["Ba", "18h", 0.1637, 0.8363, 0.0738], ["Rh", "3a", 0, 0, 0], ["P", "9e", 0.5, 0, 0], ["Cl", "3b", 0, 0, 0.5], ["Cl", "9d", 0.5, 0, 0.5]], "relaxed_in": "r²SCAN+rVV10", "starting_structure": "a calculated one from the Alexandria database"}, "ground_state": {"method": "r²SCAN+rVV10", "program": "our DFT code", "energy_above_hull_meV_per_atom": 0, "magnetic_order": "none"}, "run_times": {"this_property": ["Our DFT code, r²SCAN+rVV10 single point with Bader charges (16 atoms, 4×4×4 k-mesh): 50 s on 4 vCPUs (Intel Xeon)."]}}